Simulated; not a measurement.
{"formula": "Pd14AuZn", "space_group": "Amm2", "property": "Mössbauer parameters", "of": {"nucleus": "197Au"}, "method": {"name": "r²SCAN", "program": "dft", "known_error": "Those of linear gold(I) were 11 to 38% too small, and those of square-planar gold(III) up to 1.9 mm/s off, most of all where the measured one is near zero. These runs use the DFT code's usual PAW data, as the ground state did."}, "notes": ["The hyperfine field rests on the calculated magnetic order, leaves out its orbital and dipolar parts, which can be as large, and isn't given as a value. It has hardly been tested at this nucleus, and may be several times off.", "Spin–orbit coupling is left out, which can move the gradients at and beside Au. In our tests it moved some heavy elements' by next to nothing, and Bi's in Bi₂Se₃ by over half.", "The gradients are those of the magnetic state, whose order, uneven filling of the orbitals or slight distortion can give a site a gradient or an asymmetry that the structure's symmetry forbids."], "caution": "The crystal's structure or ground state is in some doubt; see the notes after the results.", "structure": {"cell": {"a": 9.096, "b": 5.524, "c": 9.569}, "sites": [["Pd", "2a", 0, 0, 0], ["Pd", "2a", 0, 0, 0.5004], ["Pd", "4c", 0.2477, 0, 0.1659], ["Pd", "4c", 0.2531, 0, 0.6678], ["Pd", "4d", 0, 0.2493, 0.7504], ["Pd", "4e", 0.5, 0.2488, 0.0819], ["Pd", "8f", 0.2514, 0.2473, 0.9163], ["Au", "2b", 0.5, 0, 0.3313], ["Zn", "2b", 0.5, 0, 0.8324]], "relaxed_in": "r²SCAN", "starting_structure": "a calculated one from the Alexandria database"}, "values": {"sites": {"Au": {"isomer_shift_mm_per_s": null, "quadrupole_splitting_mm_per_s": 0.9, "Vzz_1e21_V_per_m2": 8.42, "asymmetry": 0.25, "Vzz_axis": "along b (towards a neighbouring Zn)", "contact_hyperfine_field_T": null}}}, "ground_state": {"method": "r²SCAN", "program": "dft", "energy_above_hull_meV_per_atom": 25, "magnetic_order": "ferromagnetic", "kind_of_order_is_decided_in_this_method": false}, "notes_on_the_results": {"notes": ["The parameters are for atoms at rest. Velocities are for the γ ray of 77.3 keV. The splitting has the sign of eQVzz, for the ground level's tabulated quadrupole moment Q of +547 mb (Stone, IAEA, INDC(NDS)-0833, 2021).", "At Au the isomer shift comes out as +1.28 mm/s.", "At Au the calculation gives a contact hyperfine field of −12.0 T, counted as positive along the crystal's net spin moment.", "By Löwdin's projections in the DFT code, Au's d orbitals hold 9.72 electrons, and dxy + dx²−y² − (dxz + dyz)/2 − dz² is −0.01, with z along the axis of Vzz. These counts move charge from anions to cations, so they compare only between sites with like neighbours, and to about 0.03 electron. A positive imbalance makes Vzz more positive, but uneven p orbitals, which aren't counted, often outweigh it.", "The isomer shift is against a source in Pt, from the density at the nucleus by a straight line that is fitted to the measured shifts of 12 sites. It misses those by nearly a fifth of their range, so the shift isn't given as a value.", "The remaining notes are on the crystal's structure and ground state.", "The magnetic order is undecided, since the lowest states are too close to rank with confidence. DFT often gives a metal weak moments that the real one lacks, so this one's may not be real."]}, "run_times": {"this_property": ["r²SCAN single point with electric field gradients (16 atoms, 768 k-points, spin-polarised): 2.0 min on 16 vCPUs (Intel Xeon).", "r²SCAN single point with electric field gradients on a coarser k-mesh as a check (16 atoms, 384 k-points, spin-polarised): 98 s on 16 vCPUs (Intel Xeon).", "r²SCAN single point (16 atoms, 960 k-points, spin-polarised): 6.7 min on 16 vCPUs (Intel Xeon).", "Together these used 2.8 vCPU-hours."]}}